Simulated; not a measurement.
{"material": "amorphous La₀.₆Al₀.₄O₁.₅ on GaN", "family": "amorphous insulators on GaN and silicon carbide", "design": {"channel": "GaN", "host": "La", "guest": "Al", "share": 0.4, "nitrogen": 0}, "what": "one periodic stack of amorphous La₀.₆Al₀.₄O₁.₅ and GaN(0001), with two interfaces", "formula": "Al17Ga120La25H18N120O72", "method": "Quenched from the melt with the learned potential PET-MAD, and partly relaxed in r²SCAN with the channel's inner planes held. The barriers use this stack's line-up, HSE06 edges for the channel, and dielectric-dependent PBE0 edges for the vibrating glass. The channel is two mirrored halves, whose backs are capped with hydrogen and face each other across a gap.", "check_against_measurements": {"summary": "Barriers for holes were compared with 18 photoemission values from three groups, mostly of simple oxides on GaN. A change of insulator within one group's values was 0.63 eV off, against 1.03 eV for predicting no change, but among the metal oxides alone it was hardly better than predicting no change. Barriers for electrons failed the same check (1.6 eV off, no better than no change), and oxynitrides, the interface's own dipole and the other properties are unchecked.", "properties": {"barrier for holes": {"bar": "missed, with an error in a change of 0.63 eV, where 0.5 was allowed and predicting no change gives 1.03", "least_change_taken_as_resolved": "0.65 eV"}}, "failed": {"barrier for electrons": "an error in a change of 1.63 eV, against a bar of 0.50 and 1.60 for predicting no change"}}, "known_limit": "Against 12 measured cases on GaN and SiC, ten of this method's conduction edges were within about 0.8 eV, as often high as low. MgO's was about 3 eV too low, and that of an oxide of Al and Ti 1.5 eV too high. So a change in the barrier for electrons between insulators was no better than predicting none.", "caveats": ["By our own rule, a cell is partly crystallised if its cations' strongest Bragg peak is over half a perfect crystal's. Glassy ones have 0.15 to 0.4 of it, and some lie between.", "The hybrid's gaps of these glasses can miss those of real films by about 2 eV either way. Silica's is 9.9 eV against a measured 8.9 (Afanas'ev and Stesmans, 2000), and MgO's barriers on GaN are 2.3 eV for holes and 0.1 for electrons, against a measured 1.2 and 2.8 (Supardan and colleagues, 2019)."], "against_photoemission": "This very pair wasn't compared. In the check's La₂O₃ on GaN, the barrier for holes is 0.97 eV below one group's measured value. This design may miss by another amount.", "quench_ps": 13.8, "partly_crystallised": false, "strongest_bragg_peak_of_the_cations": 0.223, "barriers_ev": {"electrons": 1.949, "holes": 0.863}, "r2scan_gap_at_one_k_point_ev": 2.417, "largest_force_left_ev_angstrom": 0.108, "structure_from_learned_potential": {"lattice_angstrom": [[9.567, 5.524, 0.0], [-9.567, 5.524, 0.0], [0.0, 0.0, 46.969]], "sites_fractional": [["Ga", 0.0041, 0.502, 0.595], ["Ga", 0.1671, 0.8339, 0.5955], ["Ga", 0.0013, 0.003, 0.5978], ["Ga", 0.1727, 0.3409, 0.6013], ["Ga", 0.3345, 0.6729, 0.5983], ["Ga", 0.3356, 0.1645, 0.5998], ["Ga", 0.5049, 0.5024, 0.5979], ["Ga", 0.6697, 0.8332, 0.5973], ["Ga", 0.5059, 0.0012, 0.5953], ["Ga", 0.6685, 0.3339, 0.5877], ["Ga", 0.835, 0.6699, 0.5963], ["Ga", 0.8382, 0.1792, 0.5977], ["N", 0.1692, 0.6689, 0.5823], ["N", 0.3362, 0.0014, 0.5838], ["N", 0.1711, 0.1712, 0.586], ["N", 0.3376, 0.5041, 0.5852], ["N", 0.5044, 0.8331, 0.5831], ["N", 0.4991, 0.3322, 0.5837], ["N", 0.6695, 0.6674, 0.5831], ["N", 0.8346, 0.0068, 0.5848], ["N", 0.6701, 0.1689, 0.5814], ["N", 0.8348, 0.5035, 0.5826], ["N", 0.0003, 0.8364, 0.5829], ["N", 0.0083, 0.3376, 0.5836], ["Ga", 0.1682, 0.6675, 0.5415], ["Ga", 0.3335, 0.0006, 0.5422], ["Ga", 0.1672, 0.1679, 0.5434], ["Ga", 0.3328, 0.5003, 0.5432], ["Ga", 0.5003, 0.8321, 0.5419], ["Ga", 0.497, 0.333, 0.5413], ["Ga", 0.6667, 0.6668, 0.5418], ["Ga", 0.8334, 0.0007, 0.5427], ["Ga", 0.6673, 0.1647, 0.5402], ["Ga", 0.8357, 0.5028, 0.5405], ["Ga", 0.0003, 0.8343, 0.5417], ["Ga", 0.0019, 0.3333, 0.5422], ["N", 0.0, 0.5, 0.5284], ["N", 0.1667, 0.8333, 0.5284], ["N", 0.0, 0.0, 0.5284], ["N", 0.1667, 0.3333, 0.5284], ["N", 0.3333, 0.6667, 0.5284], ["N", 0.3333, 0.1667, 0.5284], ["N", 0.5, 0.5, 0.5284], ["N", 0.6667, 0.8333, 0.5284], ["N", 0.5, 0.0, 0.5284], ["N", 0.6667, 0.3333, 0.5284], ["N", 0.8333, 0.6667, 0.5284], ["N", 0.8333, 0.1667, 0.5284], ["Ga", 0.0, 0.5, 0.4868], ["Ga", 0.1667, 0.8333, 0.4868], ["Ga", 0.0, 0.0, 0.4868], ["Ga", 0.1667, 0.3333, 0.4868], ["Ga", 0.3333, 0.6667, 0.4868], ["Ga", 0.3333, 0.1667, 0.4868], ["Ga", 0.5, 0.5, 0.4868], ["Ga", 0.6667, 0.8333, 0.4868], ["Ga", 0.5, 0.0, 0.4868], ["Ga", 0.6667, 0.3333, 0.4868], ["Ga", 0.8333, 0.6667, 0.4868], ["Ga", 0.8333, 0.1667, 0.4868], ["N", 0.1667, 0.6667, 0.4731], ["N", 0.3333, 1.0, 0.4731], ["N", 0.1667, 0.1667, 0.4731], ["N", 0.3333, 0.5, 0.4731], ["N", 0.5, 0.8333, 0.4731], ["N", 0.5, 0.3333, 0.4731], ["N", 0.6667, 0.6667, 0.4731], ["N", 0.8333, 1.0, 0.4731], ["N", 0.6667, 0.1667, 0.4731], ["N", 0.8333, 0.5, 0.4731], ["N", 0.0, 0.8333, 0.4731], ["N", 1.0, 0.3333, 0.4731], ["Ga", 0.1667, 0.6667, 0.4315], ["Ga", 0.3333, 1.0, 0.4315], ["Ga", 0.1667, 0.1667, 0.4315], ["Ga", 0.3333, 0.5, 0.4315], ["Ga", 0.5, 0.8333, 0.4315], ["Ga", 0.5, 0.3333, 0.4315], ["Ga", 0.6667, 0.6667, 0.4315], ["Ga", 0.8333, 1.0, 0.4315], ["Ga", 0.6667, 0.1667, 0.4315], ["Ga", 0.8333, 0.5, 0.4315], ["Ga", 0.0, 0.8333, 0.4315], ["Ga", 1.0, 0.3333, 0.4315], ["N", 0.0, 0.5, 0.4179], ["N", 0.1667, 0.8333, 0.4179], ["N", 0.0, 0.0, 0.4179], ["N", 0.1667, 0.3333, 0.4179], ["N", 0.3333, 0.6667, 0.4179], ["N", 0.3333, 0.1667, 0.4179], ["N", 0.5, 0.5, 0.4179], ["N", 0.6667, 0.8333, 0.4179], ["N", 0.5, 0.0, 0.4179], ["N", 0.6667, 0.3333, 0.4179], ["N", 0.8333, 0.6667, 0.4179], ["N", 0.8333, 0.1667, 0.4179], ["Ga", 0.0, 0.5, 0.3762], ["Ga", 0.1667, 0.8333, 0.3762], ["Ga", 0.0, 0.0, 0.3762], ["Ga", 0.1667, 0.3333, 0.3762], ["Ga", 0.3333, 0.6667, 0.3762], ["Ga", 0.3333, 0.1667, 0.3762], ["Ga", 0.5, 0.5, 0.3762], ["Ga", 0.6667, 0.8333, 0.3762], ["Ga", 0.5, 0.0, 0.3762], ["Ga", 0.6667, 0.3333, 0.3762], ["Ga", 0.8333, 0.6667, 0.3762], ["Ga", 0.8333, 0.1667, 0.3762], ["N", 0.1667, 0.6667, 0.3626], ["N", 0.3333, 1.0, 0.3626], ["N", 0.1667, 0.1667, 0.3626], ["N", 0.3333, 0.5, 0.3626], ["N", 0.5, 0.8333, 0.3626], ["N", 0.5, 0.3333, 0.3626], ["N", 0.6667, 0.6667, 0.3626], ["N", 0.8333, 1.0, 0.3626], ["N", 0.6667, 0.1667, 0.3626], ["N", 0.8333, 0.5, 0.3626], ["N", 0.0, 0.8333, 0.3626], ["N", 1.0, 0.3333, 0.3626], ["H", 0.3333, 1.0, 0.3408], ["H", 0.1667, 0.1667, 0.3408], ["H", 0.3333, 0.5, 0.3408], ["H", 0.5, 0.8333, 0.3408], ["H", 0.6667, 0.6667, 0.3408], ["H", 0.6667, 0.1667, 0.3408], ["H", 0.8333, 0.5, 0.3408], ["H", 0.0, 0.8333, 0.3408], ["H", 1.0, 0.3333, 0.3408], ["Ga", 0.9957, 0.4904, 0.0025], ["Ga", 0.1676, 0.8295, 0.9981], ["Ga", 0.0007, 0.9956, 0.997], ["Ga", 0.1636, 0.3264, 0.0016], ["Ga", 0.3308, 0.664, 0.999], ["Ga", 0.3358, 0.1669, 0.9984], ["Ga", 0.5053, 0.4974, 0.9993], ["Ga", 0.6668, 0.8318, 0.9997], ["Ga", 0.4986, 0.9983, 0.0098], ["Ga", 0.6608, 0.33, 0.0029], ["Ga", 0.8375, 0.6599, 0.0], ["Ga", 0.8309, 0.1616, 0.9997], ["N", 0.1641, 0.6618, 0.0131], ["N", 0.3305, 0.9972, 0.0138], ["N", 0.1663, 0.1594, 0.013], ["N", 0.3352, 0.4986, 0.0124], ["N", 0.4983, 0.8295, 0.0141], ["N", 0.4963, 0.3303, 0.0149], ["N", 0.6703, 0.6663, 0.0129], ["N", 0.835, 0.9979, 0.0125], ["N", 0.6676, 0.1639, 0.0151], ["N", 0.8305, 0.4936, 0.0153], ["N", 0.0027, 0.8317, 0.0126], ["N", 0.9963, 0.3246, 0.0149], ["Ga", 0.1667, 0.6667, 0.055], ["Ga", 0.3299, 0.9998, 0.0561], ["Ga", 0.1661, 0.1649, 0.0547], ["Ga", 0.3339, 0.4997, 0.0547], ["Ga", 0.5, 0.8303, 0.0564], ["Ga", 0.4987, 0.3331, 0.0558], ["Ga", 0.6674, 0.6662, 0.0548], ["Ga", 0.8346, 0.0, 0.0546], ["Ga", 0.6696, 0.1686, 0.0569], ["Ga", 0.8334, 0.5002, 0.0562], ["Ga", 0.0004, 0.8337, 0.0544], ["Ga", 0.9997, 0.3321, 0.056], ["N", 0.0, 0.5, 0.0689], ["N", 0.1667, 0.8333, 0.0689], ["N", 0.0, 0.0, 0.0689], ["N", 0.1667, 0.3333, 0.0689], ["N", 0.3333, 0.6667, 0.0689], ["N", 0.3333, 0.1667, 0.0689], ["N", 0.5, 0.5, 0.0689], ["N", 0.6667, 0.8333, 0.0689], ["N", 0.5, 0.0, 0.0689], ["N", 0.6667, 0.3333, 0.0689], ["N", 0.8333, 0.6667, 0.0689], ["N", 0.8333, 0.1667, 0.0689], ["Ga", 0.0, 0.5, 0.1106], ["Ga", 0.1667, 0.8333, 0.1106], ["Ga", 0.0, 0.0, 0.1106], ["Ga", 0.1667, 0.3333, 0.1106], ["Ga", 0.3333, 0.6667, 0.1106], ["Ga", 0.3333, 0.1667, 0.1106], ["Ga", 0.5, 0.5, 0.1106], ["Ga", 0.6667, 0.8333, 0.1106], ["Ga", 0.5, 0.0, 0.1106], ["Ga", 0.6667, 0.3333, 0.1106], ["Ga", 0.8333, 0.6667, 0.1106], ["Ga", 0.8333, 0.1667, 0.1106], ["N", 0.1667, 0.6667, 0.1242], ["N", 0.3333, 1.0, 0.1242], ["N", 0.1667, 0.1667, 0.1242], ["N", 0.3333, 0.5, 0.1242], ["N", 0.5, 0.8333, 0.1242], ["N", 0.5, 0.3333, 0.1242], ["N", 0.6667, 0.6667, 0.1242], ["N", 0.8333, 1.0, 0.1242], ["N", 0.6667, 0.1667, 0.1242], ["N", 0.8333, 0.5, 0.1242], ["N", 0.0, 0.8333, 0.1242], ["N", 1.0, 0.3333, 0.1242], ["Ga", 0.1667, 0.6667, 0.1659], ["Ga", 0.3333, 1.0, 0.1659], ["Ga", 0.1667, 0.1667, 0.1659], ["Ga", 0.3333, 0.5, 0.1659], ["Ga", 0.5, 0.8333, 0.1659], ["Ga", 0.5, 0.3333, 0.1659], ["Ga", 0.6667, 0.6667, 0.1659], ["Ga", 0.8333, 1.0, 0.1659], ["Ga", 0.6667, 0.1667, 0.1659], ["Ga", 0.8333, 0.5, 0.1659], ["Ga", 0.0, 0.8333, 0.1659], ["Ga", 1.0, 0.3333, 0.1659], ["N", 0.0, 0.5, 0.1795], ["N", 0.1667, 0.8333, 0.1795], ["N", 0.0, 0.0, 0.1795], ["N", 0.1667, 0.3333, 0.1795], ["N", 0.3333, 0.6667, 0.1795], ["N", 0.3333, 0.1667, 0.1795], ["N", 0.5, 0.5, 0.1795], ["N", 0.6667, 0.8333, 0.1795], ["N", 0.5, 0.0, 0.1795], ["N", 0.6667, 0.3333, 0.1795], ["N", 0.8333, 0.6667, 0.1795], ["N", 0.8333, 0.1667, 0.1795], ["Ga", 0.0, 0.5, 0.2212], ["Ga", 0.1667, 0.8333, 0.2212], ["Ga", 0.0, 0.0, 0.2212], ["Ga", 0.1667, 0.3333, 0.2212], ["Ga", 0.3333, 0.6667, 0.2212], ["Ga", 0.3333, 0.1667, 0.2212], ["Ga", 0.5, 0.5, 0.2212], ["Ga", 0.6667, 0.8333, 0.2212], ["Ga", 0.5, 0.0, 0.2212], ["Ga", 0.6667, 0.3333, 0.2212], ["Ga", 0.8333, 0.6667, 0.2212], ["Ga", 0.8333, 0.1667, 0.2212], ["N", 0.1667, 0.6667, 0.2348], ["N", 0.3333, 1.0, 0.2348], ["N", 0.1667, 0.1667, 0.2348], ["N", 0.3333, 0.5, 0.2348], ["N", 0.5, 0.8333, 0.2348], ["N", 0.5, 0.3333, 0.2348], ["N", 0.6667, 0.6667, 0.2348], ["N", 0.8333, 1.0, 0.2348], ["N", 0.6667, 0.1667, 0.2348], ["N", 0.8333, 0.5, 0.2348], ["N", 0.0, 0.8333, 0.2348], ["N", 1.0, 0.3333, 0.2348], ["H", 0.3333, 1.0, 0.2565], ["H", 0.1667, 0.1667, 0.2565], ["H", 0.3333, 0.5, 0.2565], ["H", 0.5, 0.8333, 0.2565], ["H", 0.6667, 0.6667, 0.2565], ["H", 0.6667, 0.1667, 0.2565], ["H", 0.8333, 0.5, 0.2565], ["H", 0.0, 0.8333, 0.2565], ["H", 1.0, 0.3333, 0.2565], ["Al", 0.9278, 0.1459, 0.7182], ["O", 0.9882, 0.5194, 0.633], ["O", 0.9484, 0.1329, 0.8797], ["O", 0.1506, 0.8176, 0.6344], ["O", 0.0811, 0.606, 0.8785], ["Al", 0.3132, 0.689, 0.7352], ["La", 0.7492, 0.9639, 0.8526], ["O", 0.3398, 0.6787, 0.9597], ["O", 0.9644, 0.4521, 0.964], ["O", 0.0055, 0.6254, 0.6838], ["O", 0.2456, 0.4933, 0.8503], ["O", 0.0365, 0.331, 0.7221], ["La", 0.1099, 0.5476, 0.8118], ["O", 0.4288, 0.0301, 0.9097], ["O", 0.6741, 0.1288, 0.8622], ["La", 0.5217, 0.3215, 0.9265], ["La", 0.1126, 0.8452, 0.7784], ["O", 0.6694, 0.8282, 0.7871], ["O", 0.2566, 0.2221, 0.8173], ["O", 0.8455, 0.8483, 0.6888], ["O", 0.9552, 0.1579, 0.6793], ["O", 0.5171, 0.1236, 0.6868], ["La", 0.2019, 0.0046, 0.9268], ["La", 0.4352, 0.0428, 0.8589], ["O", 0.3643, 0.6709, 0.8993], ["Al", 0.0018, 0.9147, 0.7092], ["O", 0.8304, 0.2255, 0.6348], ["La", 0.7151, 0.0213, 0.6622], ["O", 0.3566, 0.1663, 0.96], ["O", 0.3388, 0.6975, 0.6368], ["O", 0.0007, 0.779, 0.7306], ["Al", 0.5285, 0.6911, 0.8876], ["La", 0.7215, 0.6592, 0.8078], ["La", 0.5602, 0.3333, 0.664], ["O", 0.4522, 0.2539, 0.8572], ["Al", 0.2039, 0.552, 0.8824], ["O", 0.8876, 0.3978, 0.8295], ["La", 0.1582, 0.1955, 0.7723], ["O", 0.1893, 0.8325, 0.959], ["O", 0.1479, 0.6085, 0.7528], ["Al", 0.8035, 0.3225, 0.9505], ["O", 0.6913, 0.8151, 0.6365], ["Al", 0.0454, 0.4211, 0.7529], ["O", 0.1936, 0.0018, 0.873], ["O", 0.6277, 0.5853, 0.7315], ["Al", 0.8411, 0.982, 0.7848], ["O", 0.2702, 0.2468, 0.9114], ["O", 0.5516, 0.5653, 0.9051], ["Al", 0.5018, 0.8321, 0.7911], ["Al", 0.65, 0.1971, 0.7128], ["Al", 0.451, 0.2167, 0.7638], ["O", 0.8567, 0.6838, 0.6373], ["Al", 0.4069, 0.5837, 0.8312], ["O", 0.1406, 0.9228, 0.6881], ["La", 0.4966, 0.8855, 0.9344], ["O", 0.5219, 0.4914, 0.9603], ["O", 0.5426, 0.9806, 0.8108], ["O", 0.9725, 0.7826, 0.9097], ["O", 0.5284, 0.4957, 0.6362], ["O", 0.9942, 0.9909, 0.9569], ["Al", 0.1139, 0.7653, 0.7054], ["O", 0.4868, 0.4878, 0.821], ["La", 0.8773, 0.3216, 0.8746], ["La", 0.3559, 0.9183, 0.6637], ["La", 0.168, 0.1689, 0.6686], ["O", 0.4573, 0.8183, 0.7545], ["La", 0.7595, 0.7422, 0.9341], ["O", 0.1469, 0.3147, 0.963], ["La", 0.9754, 0.378, 0.6713], ["O", 0.5449, 0.8198, 0.6873], ["O", 0.352, 0.1637, 0.639], ["O", 0.8349, 0.7988, 0.8442], ["La", 0.9901, 0.17, 0.9312], ["O", 0.3758, 0.5778, 0.7222], ["O", 0.414, 0.3821, 0.6914], ["O", 0.7547, 0.3663, 0.6961], ["O", 0.9785, 0.9463, 0.7872], ["O", 0.5377, 0.0119, 0.633], ["O", 0.8064, 0.1671, 0.9591], ["La", 0.4319, 0.6019, 0.6647], ["O", 0.5353, 0.2761, 0.7979], ["La", 0.7308, 0.2217, 0.7975], ["O", 0.6472, 0.8569, 0.9018], ["La", 0.8071, 0.5247, 0.738], ["O", 0.1788, 0.355, 0.6409], ["Al", 0.439, 0.3109, 0.823], ["O", 0.3715, 0.6698, 0.8045], ["O", 0.0611, 0.0853, 0.7201], ["La", 0.3274, 0.4816, 0.9368], ["O", 0.7966, 0.377, 0.9158], ["O", 0.1511, 0.773, 0.8214], ["O", 0.8747, 0.633, 0.7826], ["O", 0.8473, 0.0409, 0.7502], ["O", 0.541, 0.7169, 0.8512], ["Al", 0.005, 0.6701, 0.6481], ["La", 0.0321, 0.633, 0.9324], ["O", 0.6507, 0.304, 0.9644], ["La", 0.0224, 0.7829, 0.8607], ["O", 0.9855, 0.9851, 0.637], ["Al", 0.8461, 0.829, 0.6513], ["O", 0.2734, 0.7739, 0.7077], ["O", 0.6541, 0.8422, 0.961], ["O", 0.878, 0.3851, 0.7626], ["O", 0.1166, 0.4058, 0.9049], ["O", 0.3928, 0.3341, 0.7522], ["O", 0.1159, 0.3771, 0.7817], ["O", 0.8563, 0.645, 0.9615], ["Al", 0.4463, 0.4628, 0.7261], ["O", 0.5945, 0.2301, 0.7452], ["La", 0.1903, 0.2114, 0.8649], ["La", 0.6446, 0.8165, 0.7287], ["O", 0.7463, 0.111, 0.7101], ["O", 0.2873, 0.0653, 0.7669], ["O", 0.8527, 0.0988, 0.8108]]}, "structure_after_r2scan": {"lattice_angstrom": [[9.567, 5.524, 0.0], [-9.567, 5.524, 0.0], [0.0, 0.0, 46.969]], "sites_fractional": [["Ga", 0.0034, 0.5028, 0.5952], ["Ga", 0.1661, 0.834, 0.5959], ["Ga", 0.0001, 0.0031, 0.5978], ["Ga", 0.1713, 0.3416, 0.6015], ["Ga", 0.3332, 0.6728, 0.5985], ["Ga", 0.3336, 0.1645, 0.6], ["Ga", 0.5042, 0.5029, 0.5984], ["Ga", 0.6685, 0.8336, 0.5971], ["Ga", 0.5036, 0.0011, 0.5958], ["Ga", 0.6686, 0.3334, 0.5887], ["Ga", 0.8339, 0.6704, 0.5964], ["Ga", 0.8367, 0.1791, 0.5977], ["N", 0.1686, 0.6694, 0.5823], ["N", 0.3345, 0.0015, 0.5838], ["N", 0.1697, 0.1717, 0.5859], ["N", 0.337, 0.5043, 0.5852], ["N", 0.5032, 0.8336, 0.5832], ["N", 0.4991, 0.3323, 0.5841], ["N", 0.6687, 0.6676, 0.5831], ["N", 0.8338, 0.007, 0.5845], ["N", 0.6684, 0.1681, 0.5814], ["N", 0.8337, 0.5039, 0.5827], ["N", 0.9996, 0.8365, 0.5829], ["N", 0.007, 0.3382, 0.5836], ["Ga", 0.1681, 0.6676, 0.5417], ["Ga", 0.3333, 0.0006, 0.5424], ["Ga", 0.167, 0.1681, 0.5436], ["Ga", 0.3328, 0.5004, 0.5434], ["Ga", 0.5001, 0.8323, 0.5422], ["Ga", 0.4971, 0.333, 0.5418], ["Ga", 0.6666, 0.6668, 0.542], ["Ga", 0.8334, 0.0009, 0.5428], ["Ga", 0.667, 0.1647, 0.5405], ["Ga", 0.8353, 0.5026, 0.5408], ["Ga", 0.0002, 0.8344, 0.5419], ["Ga", 0.0019, 0.3335, 0.5424], ["N", 0.0, 0.5, 0.5284], ["N", 0.1667, 0.8333, 0.5284], ["N", 0.0, 0.0, 0.5284], ["N", 0.1667, 0.3333, 0.5284], ["N", 0.3333, 0.6667, 0.5284], ["N", 0.3333, 0.1667, 0.5284], ["N", 0.5, 0.5, 0.5284], ["N", 0.6667, 0.8333, 0.5284], ["N", 0.5, 0.0, 0.5284], ["N", 0.6667, 0.3333, 0.5284], ["N", 0.8333, 0.6667, 0.5284], ["N", 0.8333, 0.1667, 0.5284], ["Ga", 0.0, 0.5, 0.4868], ["Ga", 0.1667, 0.8333, 0.4868], ["Ga", 0.0, 0.0, 0.4868], ["Ga", 0.1667, 0.3333, 0.4868], ["Ga", 0.3333, 0.6667, 0.4868], ["Ga", 0.3333, 0.1667, 0.4868], ["Ga", 0.5, 0.5, 0.4868], ["Ga", 0.6667, 0.8333, 0.4868], ["Ga", 0.5, 0.0, 0.4868], ["Ga", 0.6667, 0.3333, 0.4868], ["Ga", 0.8333, 0.6667, 0.4868], ["Ga", 0.8333, 0.1667, 0.4868], ["N", 0.1667, 0.6667, 0.4731], ["N", 0.3333, 1.0, 0.4731], ["N", 0.1667, 0.1667, 0.4731], ["N", 0.3333, 0.5, 0.4731], ["N", 0.5, 0.8333, 0.4731], ["N", 0.5, 0.3333, 0.4731], ["N", 0.6667, 0.6667, 0.4731], ["N", 0.8333, 1.0, 0.4731], ["N", 0.6667, 0.1667, 0.4731], ["N", 0.8333, 0.5, 0.4731], ["N", 0.0, 0.8333, 0.4731], ["N", 1.0, 0.3333, 0.4731], ["Ga", 0.1667, 0.6667, 0.4315], ["Ga", 0.3333, 1.0, 0.4315], ["Ga", 0.1667, 0.1667, 0.4315], ["Ga", 0.3333, 0.5, 0.4315], ["Ga", 0.5, 0.8333, 0.4315], ["Ga", 0.5, 0.3333, 0.4315], ["Ga", 0.6667, 0.6667, 0.4315], ["Ga", 0.8333, 1.0, 0.4315], ["Ga", 0.6667, 0.1667, 0.4315], ["Ga", 0.8333, 0.5, 0.4315], ["Ga", 0.0, 0.8333, 0.4315], ["Ga", 1.0, 0.3333, 0.4315], ["N", 0.0, 0.5, 0.4179], ["N", 0.1667, 0.8333, 0.4179], ["N", 0.0, 0.0, 0.4179], ["N", 0.1667, 0.3333, 0.4179], ["N", 0.3333, 0.6667, 0.4179], ["N", 0.3333, 0.1667, 0.4179], ["N", 0.5, 0.5, 0.4179], ["N", 0.6667, 0.8333, 0.4179], ["N", 0.5, 0.0, 0.4179], ["N", 0.6667, 0.3333, 0.4179], ["N", 0.8333, 0.6667, 0.4179], ["N", 0.8333, 0.1667, 0.4179], ["Ga", 0.0, 0.5, 0.3762], ["Ga", 0.1667, 0.8333, 0.3762], ["Ga", 0.0, 0.0, 0.3762], ["Ga", 0.1667, 0.3333, 0.3762], ["Ga", 0.3333, 0.6667, 0.3762], ["Ga", 0.3333, 0.1667, 0.3762], ["Ga", 0.5, 0.5, 0.3762], ["Ga", 0.6667, 0.8333, 0.3762], ["Ga", 0.5, 0.0, 0.3762], ["Ga", 0.6667, 0.3333, 0.3762], ["Ga", 0.8333, 0.6667, 0.3762], ["Ga", 0.8333, 0.1667, 0.3762], ["N", 0.1667, 0.6667, 0.3626], ["N", 0.3333, 1.0, 0.3626], ["N", 0.1667, 0.1667, 0.3626], ["N", 0.3333, 0.5, 0.3626], ["N", 0.5, 0.8333, 0.3626], ["N", 0.5, 0.3333, 0.3626], ["N", 0.6667, 0.6667, 0.3626], ["N", 0.8333, 1.0, 0.3626], ["N", 0.6667, 0.1667, 0.3626], ["N", 0.8333, 0.5, 0.3626], ["N", 0.0, 0.8333, 0.3626], ["N", 1.0, 0.3333, 0.3626], ["H", 0.3333, 1.0, 0.3408], ["H", 0.1667, 0.1667, 0.3408], ["H", 0.3333, 0.5, 0.3408], ["H", 0.5, 0.8333, 0.3408], ["H", 0.6667, 0.6667, 0.3408], ["H", 0.6667, 0.1667, 0.3408], ["H", 0.8333, 0.5, 0.3408], ["H", 0.0, 0.8333, 0.3408], ["H", 1.0, 0.3333, 0.3408], ["Ga", 0.995, 0.4914, 0.0025], ["Ga", 0.166, 0.8296, 0.9979], ["Ga", 0.0003, 0.9969, 0.9967], ["Ga", 0.1639, 0.3286, 0.0016], ["Ga", 0.3303, 0.6656, 0.9989], ["Ga", 0.3359, 0.1676, 0.9982], ["Ga", 0.5031, 0.4973, 0.9994], ["Ga", 0.6664, 0.8328, 0.9995], ["Ga", 0.4984, 0.9998, 0.0091], ["Ga", 0.6607, 0.3313, 0.0028], ["Ga", 0.8356, 0.6607, 0.9995], ["Ga", 0.8311, 0.1628, 0.9993], ["N", 0.1633, 0.6627, 0.0133], ["N", 0.3298, 0.9973, 0.0138], ["N", 0.1664, 0.1609, 0.013], ["N", 0.3347, 0.5003, 0.013], ["N", 0.4983, 0.8312, 0.0142], ["N", 0.4961, 0.3307, 0.0151], ["N", 0.6691, 0.6667, 0.013], ["N", 0.8349, 0.9992, 0.0126], ["N", 0.6677, 0.165, 0.015], ["N", 0.8301, 0.4953, 0.0153], ["N", 0.0013, 0.8324, 0.0125], ["N", 0.9959, 0.3256, 0.015], ["Ga", 0.1665, 0.6667, 0.0548], ["Ga", 0.3299, 0.9998, 0.0557], ["Ga", 0.1661, 0.1649, 0.0544], ["Ga", 0.3339, 0.5, 0.0546], ["Ga", 0.4999, 0.8306, 0.0561], ["Ga", 0.4986, 0.3331, 0.0556], ["Ga", 0.6673, 0.6663, 0.0545], ["Ga", 0.8347, 0.0003, 0.0543], ["Ga", 0.6695, 0.1686, 0.0565], ["Ga", 0.8332, 0.5005, 0.0559], ["Ga", 0.0001, 0.8338, 0.0541], ["Ga", 0.9995, 0.3321, 0.0558], ["N", 0.0, 0.5, 0.0689], ["N", 0.1667, 0.8333, 0.0689], ["N", 0.0, 0.0, 0.0689], ["N", 0.1667, 0.3333, 0.0689], ["N", 0.3333, 0.6667, 0.0689], ["N", 0.3333, 0.1667, 0.0689], ["N", 0.5, 0.5, 0.0689], ["N", 0.6667, 0.8333, 0.0689], ["N", 0.5, 0.0, 0.0689], ["N", 0.6667, 0.3333, 0.0689], ["N", 0.8333, 0.6667, 0.0689], ["N", 0.8333, 0.1667, 0.0689], ["Ga", 0.0, 0.5, 0.1106], ["Ga", 0.1667, 0.8333, 0.1106], ["Ga", 0.0, 0.0, 0.1106], ["Ga", 0.1667, 0.3333, 0.1106], ["Ga", 0.3333, 0.6667, 0.1106], ["Ga", 0.3333, 0.1667, 0.1106], ["Ga", 0.5, 0.5, 0.1106], ["Ga", 0.6667, 0.8333, 0.1106], ["Ga", 0.5, 0.0, 0.1106], ["Ga", 0.6667, 0.3333, 0.1106], ["Ga", 0.8333, 0.6667, 0.1106], ["Ga", 0.8333, 0.1667, 0.1106], ["N", 0.1667, 0.6667, 0.1242], ["N", 0.3333, 1.0, 0.1242], ["N", 0.1667, 0.1667, 0.1242], ["N", 0.3333, 0.5, 0.1242], ["N", 0.5, 0.8333, 0.1242], ["N", 0.5, 0.3333, 0.1242], ["N", 0.6667, 0.6667, 0.1242], ["N", 0.8333, 1.0, 0.1242], ["N", 0.6667, 0.1667, 0.1242], ["N", 0.8333, 0.5, 0.1242], ["N", 0.0, 0.8333, 0.1242], ["N", 1.0, 0.3333, 0.1242], ["Ga", 0.1667, 0.6667, 0.1659], ["Ga", 0.3333, 1.0, 0.1659], ["Ga", 0.1667, 0.1667, 0.1659], ["Ga", 0.3333, 0.5, 0.1659], ["Ga", 0.5, 0.8333, 0.1659], ["Ga", 0.5, 0.3333, 0.1659], ["Ga", 0.6667, 0.6667, 0.1659], ["Ga", 0.8333, 1.0, 0.1659], ["Ga", 0.6667, 0.1667, 0.1659], ["Ga", 0.8333, 0.5, 0.1659], ["Ga", 0.0, 0.8333, 0.1659], ["Ga", 1.0, 0.3333, 0.1659], ["N", 0.0, 0.5, 0.1795], ["N", 0.1667, 0.8333, 0.1795], ["N", 0.0, 0.0, 0.1795], ["N", 0.1667, 0.3333, 0.1795], ["N", 0.3333, 0.6667, 0.1795], ["N", 0.3333, 0.1667, 0.1795], ["N", 0.5, 0.5, 0.1795], ["N", 0.6667, 0.8333, 0.1795], ["N", 0.5, 0.0, 0.1795], ["N", 0.6667, 0.3333, 0.1795], ["N", 0.8333, 0.6667, 0.1795], ["N", 0.8333, 0.1667, 0.1795], ["Ga", 0.0, 0.5, 0.2212], ["Ga", 0.1667, 0.8333, 0.2212], ["Ga", 0.0, 0.0, 0.2212], ["Ga", 0.1667, 0.3333, 0.2212], ["Ga", 0.3333, 0.6667, 0.2212], ["Ga", 0.3333, 0.1667, 0.2212], ["Ga", 0.5, 0.5, 0.2212], ["Ga", 0.6667, 0.8333, 0.2212], ["Ga", 0.5, 0.0, 0.2212], ["Ga", 0.6667, 0.3333, 0.2212], ["Ga", 0.8333, 0.6667, 0.2212], ["Ga", 0.8333, 0.1667, 0.2212], ["N", 0.1667, 0.6667, 0.2348], ["N", 0.3333, 1.0, 0.2348], ["N", 0.1667, 0.1667, 0.2348], ["N", 0.3333, 0.5, 0.2348], ["N", 0.5, 0.8333, 0.2348], ["N", 0.5, 0.3333, 0.2348], ["N", 0.6667, 0.6667, 0.2348], ["N", 0.8333, 1.0, 0.2348], ["N", 0.6667, 0.1667, 0.2348], ["N", 0.8333, 0.5, 0.2348], ["N", 0.0, 0.8333, 0.2348], ["N", 1.0, 0.3333, 0.2348], ["H", 0.3333, 1.0, 0.2565], ["H", 0.1667, 0.1667, 0.2565], ["H", 0.3333, 0.5, 0.2565], ["H", 0.5, 0.8333, 0.2565], ["H", 0.6667, 0.6667, 0.2565], ["H", 0.6667, 0.1667, 0.2565], ["H", 0.8333, 0.5, 0.2565], ["H", 0.0, 0.8333, 0.2565], ["H", 1.0, 0.3333, 0.2565], ["Al", 0.9206, 0.1454, 0.7179], ["O", 0.9856, 0.5219, 0.6328], ["O", 0.9475, 0.1391, 0.88], ["O", 0.149, 0.8178, 0.6346], ["O", 0.0837, 0.6131, 0.8788], ["Al", 0.3052, 0.6889, 0.7362], ["La", 0.7471, 0.9685, 0.8523], ["O", 0.3409, 0.6832, 0.9601], ["O", 0.9617, 0.4545, 0.9643], ["O", 0.9983, 0.6237, 0.6837], ["O", 0.2433, 0.4946, 0.8505], ["O", 0.0275, 0.3316, 0.7216], ["La", 0.1084, 0.5504, 0.8109], ["O", 0.4269, 0.028, 0.9091], ["O", 0.6742, 0.1369, 0.8615], ["La", 0.5211, 0.3257, 0.9264], ["La", 0.1048, 0.8448, 0.7778], ["O", 0.6637, 0.8321, 0.7871], ["O", 0.2515, 0.224, 0.8172], ["O", 0.8388, 0.8508, 0.6884], ["O", 0.9475, 0.158, 0.6791], ["O", 0.5072, 0.1213, 0.6878], ["La", 0.2029, 0.0054, 0.9263], ["La", 0.4349, 0.0483, 0.8572], ["O", 0.3673, 0.6741, 0.8989], ["Al", 0.9939, 0.9144, 0.709], ["O", 0.8243, 0.2266, 0.6343], ["La", 0.7087, 0.0201, 0.6622], ["O", 0.3579, 0.1642, 0.9601], ["O", 0.3333, 0.694, 0.6369], ["O", 0.9894, 0.7769, 0.7304], ["Al", 0.5313, 0.6929, 0.8871], ["La", 0.7174, 0.6643, 0.8086], ["La", 0.55, 0.3303, 0.665], ["O", 0.4468, 0.2602, 0.8575], ["Al", 0.2056, 0.5578, 0.8822], ["O", 0.8872, 0.4033, 0.8298], ["La", 0.1523, 0.1952, 0.7716], ["O", 0.1836, 0.831, 0.9591], ["O", 0.1405, 0.6082, 0.7539], ["Al", 0.8027, 0.324, 0.9502], ["O", 0.6897, 0.8187, 0.6361], ["Al", 0.0378, 0.4202, 0.7527], ["O", 0.1933, 0.006, 0.873], ["O", 0.6217, 0.5884, 0.7306], ["Al", 0.8359, 0.984, 0.7844], ["O", 0.263, 0.2475, 0.9124], ["O", 0.5543, 0.5688, 0.9056], ["Al", 0.4965, 0.8333, 0.7916], ["Al", 0.6431, 0.1947, 0.713], ["Al", 0.4458, 0.2151, 0.7639], ["O", 0.8553, 0.687, 0.6371], ["Al", 0.4038, 0.5839, 0.831], ["O", 0.1319, 0.92, 0.688], ["La", 0.4982, 0.8882, 0.9333], ["O", 0.5128, 0.4851, 0.9608], ["O", 0.5359, 0.979, 0.8122], ["O", 0.9766, 0.7874, 0.9097], ["O", 0.5262, 0.4982, 0.6367], ["O", 0.9924, 0.993, 0.9569], ["Al", 0.1035, 0.763, 0.7056], ["O", 0.4835, 0.4888, 0.8205], ["La", 0.8799, 0.3276, 0.8743], ["La", 0.3507, 0.9136, 0.6652], ["La", 0.1619, 0.1695, 0.6689], ["O", 0.4495, 0.8205, 0.755], ["La", 0.7673, 0.7534, 0.9331], ["O", 0.1491, 0.3227, 0.9633], ["La", 0.9669, 0.3775, 0.6712], ["O", 0.5334, 0.8201, 0.6868], ["O", 0.3449, 0.1648, 0.6392], ["O", 0.8352, 0.8039, 0.845], ["La", 0.9962, 0.178, 0.9306], ["O", 0.3686, 0.5786, 0.723], ["O", 0.404, 0.3814, 0.692], ["O", 0.7471, 0.3619, 0.6959], ["O", 0.9731, 0.9485, 0.787], ["O", 0.5304, 0.0136, 0.6335], ["O", 0.8082, 0.1701, 0.9592], ["La", 0.4228, 0.598, 0.6653], ["O", 0.5255, 0.268, 0.7985], ["La", 0.7276, 0.2248, 0.7985], ["O", 0.6494, 0.8593, 0.9013], ["La", 0.7971, 0.5221, 0.7386], ["O", 0.1751, 0.3564, 0.641], ["Al", 0.4335, 0.3122, 0.8226], ["O", 0.3679, 0.6697, 0.8045], ["O", 0.0555, 0.0864, 0.7195], ["La", 0.3284, 0.4886, 0.9365], ["O", 0.7966, 0.3794, 0.9158], ["O", 0.1489, 0.7761, 0.8207], ["O", 0.8634, 0.6313, 0.7826], ["O", 0.8435, 0.042, 0.7498], ["O", 0.5399, 0.7167, 0.8508], ["Al", 0.0019, 0.6716, 0.6482], ["La", 0.0298, 0.6322, 0.9317], ["O", 0.6508, 0.306, 0.9644], ["La", 0.024, 0.7878, 0.8602], ["O", 0.9832, 0.9866, 0.6368], ["Al", 0.8431, 0.8312, 0.6511], ["O", 0.2626, 0.7714, 0.7089], ["O", 0.6551, 0.8436, 0.961], ["O", 0.8719, 0.3851, 0.7629], ["O", 0.1172, 0.4159, 0.9058], ["O", 0.3915, 0.3366, 0.7529], ["O", 0.1096, 0.3755, 0.781], ["O", 0.8506, 0.6457, 0.9612], ["Al", 0.4404, 0.4645, 0.7267], ["O", 0.5909, 0.2311, 0.7455], ["La", 0.1897, 0.215, 0.8646], ["La", 0.6351, 0.8184, 0.7287], ["O", 0.7367, 0.1053, 0.7102], ["O", 0.2815, 0.0646, 0.766], ["O", 0.8483, 0.1008, 0.8104]]}, "definitions": "The barrier for holes is the channel's valence edge less the insulator's, and that for electrons is the insulator's conduction edge less the channel's. By our own rule, the glass's valence edge passes over one filled level for every 20 anions, which in oxides usually puts it 0.2 to 0.7 eV under the highest, and with nitrogen can put it further. Its conduction edge passes over up to as many empty levels that are spread over fewer than ten atoms.", "run_times": ["r²SCAN and HSE06 on the channel's crystal (4 atoms): 11 s on 16 vCPUs (Intel Xeon).", "melt, quench and vibrations of the glass with PET-MAD, 6 runs (100 atoms): 806 to 864 s each on 4 vCPUs (Intel Xeon).", "r²SCAN relaxation of the glass in the DFT code, 6 runs (100 atoms): 93 to 363 s each on 16 vCPUs (AMD EPYC, Intel Xeon).", "levels of the glass in the DFT code, once with HSE06 and twice with dielectric-dependent PBE0, 6 runs (100 atoms): 216 to 385 s each on 16 vCPUs (AMD EPYC).", "melt and quench of the insulator on the channel with PET-MAD, 10 runs (282 atoms): 1,189 to 6,987 s each on 16 vCPUs (AMD EPYC).", "r²SCAN relaxation of the stack in the DFT code, 10 runs (372 atoms): 440 to 746 s each on 16 vCPUs (AMD EPYC, Intel Xeon)."]}